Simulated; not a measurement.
{"formula": "Ni2ScSbO6", "space_group": "R3", "property": "surface energy and band edges", "of": {"face": "(0 0 0 1)", "terminations": ["Sc, with 3 O at 0.92 Å beneath it as cut", "Ni, with 3 O at 0.90 Å and Sb at 1.85 Å beneath it as cut"]}, "method": {"name": "r²SCAN+U (U = 2.4 eV on Ni) on a slab", "program": "dft"}, "notes": ["The cut breaks 12.9 Ni–O (2.15 Å) and 12.9 Sc–O (2.19 Å) bonds per nm², for the two new faces together.", "The slab's two sides differ, so its energy and stress are their means, and any pair of numbers is in the order of the terminations.", "With a U, the d or f electrons at a face may have several states, and no other was sought.", "The slab is bare and stoichiometric. A learned potential (PET-OMat) chose its cut.", "The values leave out spin–orbit coupling.", "The remaining notes are on the crystal's structure and ground state.", "In our tests on oxides of divalent Mn or Ni, the gap in r²SCAN with a U was mostly too narrow, by up to 1.8 eV.", "r²SCAN+U can choose the wrong magnetic order, or give one to a crystal that really has none."], "caution": "Some of these results are doubtful; see the notes after them.", "structure": {"cell": {"a": 5.174, "c": 14.066}, "sites": [["Ni", "3a", 0, 0, 0], ["Ni", "3a", 0, 0, 0.4951], ["Sc", "3a", 0, 0, 0.2033], ["Sb", "3a", 0, 0, 0.6967], ["O", "9b", 0.0298, 0.3472, 0.7642], ["O", "9b", 0.0375, 0.6667, 0.269]], "relaxed_in": "r²SCAN+U (U = 2.4 eV on Ni)", "starting_structure": "a calculated one from the Materials Project", "slab": {"atoms": 100, "thickness_A": 23.4, "surface_cell": {"a": 5.17, "b": 8.96, "gamma": 90.0}}}, "values": {"mean_surface_energy_J_per_m2": null, "ionisation_energy_eV": null, "electron_affinity_eV": null}, "ground_state": {"method": "r²SCAN+U", "program": "dft", "energy_above_hull_meV_per_atom": 0, "magnetic_order": "ferrimagnetic"}, "notes_on_the_results": {"notes": ["As cut, the slab has an electric field inside, from a polar cut or from charge that passes between its sides, and it wasn't relaxed. Another termination of this face needn't have one. Such a field tilts a slab's levels, and makes its energy depend on its thickness. So its figures are unreliable, and none is given as a value.", "The remaining notes are on the crystal's structure and ground state.", "Its opposed Ni moments are equal, as in an antiferromagnet, and it counts as ferrimagnetic only because no symmetry relates their sites."], "on_the_method": {"known_error": "None applies, since it gives no value."}}, "run_times": {"this_property": ["The learned potential PET-OMat, first guess at the structure, which DFT may not use (10 atoms): 11 s on 4 vCPUs (AMD EPYC).", "The learned potential PET-OMat, screening and relaxations of candidate slabs, 6 runs (at most 96 atoms): from 53 s (1 face) to 3.8 min (14 faces) on 16 vCPUs, summing to 11 min.", "r²SCAN+U single point, 21 runs (spin-polarised): from 16 s (20 atoms, 63 k-points) to 37 min (100 atoms, 64 k-points, cell with vacuum) on 16 vCPUs (AMD EPYC), summing to 1.8 h.", "r²SCAN+U single point, 2 runs (spin-polarised, cell with vacuum): 8.8 min (80 atoms, 70 k-points) and 17 min (100 atoms, 77 k-points) on 32 vCPUs (AMD EPYC).", "r²SCAN+U single point, 4 runs (10 atoms, spin-polarised): from 18 s (96 k-points) to 26 s (112 k-points) on 4 vCPUs (AMD EPYC), summing to 91 s.", "r²SCAN+U single point, 3 runs (spin-polarised): from 53 s (10 atoms, 2,030 k-points) to 15 min (50 atoms, 70 k-points, cell with vacuum) on 16 vCPUs, summing to 17 min.", "r²SCAN+U single point, 2 runs (spin-polarised): 24 s (10 atoms, 120 k-points) and 4.5 min (40 atoms, 12 k-points, cell with vacuum) on 4 vCPUs (Intel Xeon).", "r²SCAN+U relaxation in a fixed cell (40 atoms, 9 k-points, spin-polarised, cell with vacuum, 6 steps): 6 s on one H100 GPU.", "r²SCAN+U relaxation in a fixed cell, 2 runs (50 atoms, spin-polarised, cell with vacuum): 65 s (6 k-points, 6 steps) and 3.2 min (35 k-points, 5 steps) on 16 vCPUs (AMD EPYC).", "r²SCAN+U relaxation in a fixed cell, 2 runs (spin-polarised, cell with vacuum, 6 steps): 69 s (60 atoms, 9 k-points) and 10 min (80 atoms, 35 k-points) on 16 vCPUs (AMD EPYC).", "r²SCAN+U single point with band energies (60 atoms, 12 k-points, bands at 29 k-points, spin-polarised, cell with vacuum): 2.9 min on 16 vCPUs (AMD EPYC).", "r²SCAN+U single point with band energies (10 atoms, 4×4×4 k-mesh, bands at 1 k-point, spin-polarised): 9 s on 4 vCPUs (AMD EPYC).", "HSE06 single point with band energies (10 atoms, 4×4×4 k-mesh, bands at 1 k-point, spin-polarised): 25 s on 16 vCPUs (AMD EPYC).", "HSE06 single point, 2 runs (spin-polarised, cell with vacuum): 2.8 min (40 atoms, 6 k-points) and 9.3 min (50 atoms, 12 k-points) on 16 vCPUs (AMD EPYC).", "Together these used 59 vCPU-hours and 6 s of an H100.", "These runs were for 7 cuts of its faces together."]}}